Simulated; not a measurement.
{"material": "amorphous SiO₂/largely crystalline HfO₂ with an oxide layer of 50% Nd and 50% P", "family": "dipole layers between amorphous silica and largely crystalline hafnia", "design": {"dopant": "Nd", "codopant": "P", "share": 50}, "added_cations_1e14_per_cm2": {"Nd": 3.63, "P": 3.63}, "method": "Learned potentials made this structure. NEP89 quenched the two films, and PET-MAD relaxed them, and then, with every mass set to 25 u, melted the middle of the stack at 5000 K, held it at 3200 K for 4.5 ps, cooled it to 1400 K in 9 ps and then to 100 K, and relaxed it. r²SCAN in our DFT code at 500 eV (PAW, Γ point, dipole correction) then relaxed it for up to 12 steps, towards 0.12 eV/Å. Atoms tagged 0 stayed where the potentials put them, and those tagged 2 moved as one body. The undoped stacks' and crystalline oxides' values were calculated beforehand in our DFT code, with the same PAW files. A threshold shift is the vacuum step of a blank, which is the same stack with a layer of HfO₂, less this stack's. The learned potential is poor for open 4f shells, so it melted La in place of Nd, and only the DFT relaxation tells the two apart. There Nd is trivalent, with its 4f electrons held in the core, so their levels are left out of the gap. In trials with P alone, no chain of bonds joined the silica to the hafnia in 3 of 16 cells. The shift of such a cell is that of two separate faces with the oxide between them, and not of a bonded gate stack.", "check_against_measurements": "This method missed its check: for six elements, differences between mean shifts were 0.32 V off, where 0.25 was allowed and predicting no change gives 0.44. That supports a large change's direction, and not its size. The other quantities are unchecked. No measured shift was compared for Nd. No measured shift was compared for P.", "limits": "There is no silicon channel, gate metal or fixed charge, and the layer was put at the interface by hand. The potentials have no explicit long-range electrostatics. PET-MAD's energies favour large dipoles more than r²SCAN's do, so it probably exaggerates differences between layers. The slab's free faces can set its gap. The melt's height is fixed by an assumed volume for each oxide, which the added thickness mostly repeats.", "note": "This is one small glass. Its step scatters from glass to glass by 0.6 to 1.2 V, depending on the layer, so only the mean of many is a prediction. A state's shares are as our DFT code divides it among the atoms, and another division would give other shares.", "caution": "Some of these results are doubtful; see the notes after them.", "zero_of_the_shifts": "The blank only adds HfO₂ to HfO₂, which should shift nothing, yet its vacuum step lies 0.26 ± 0.05 V from that of the stack with no layer, for an unknown cause. So the zero of these shifts is unsure by about that much, and those from the blank were mostly more negative than the measured ones.", "threshold_shift_of_all_cells_V": {"mean": -0.519, "standard_error": 0.081, "cells": 128, "mean_from_the_stack_with_no_layer": -0.254}, "r2SCAN": {"vacuum_step_hafnia_less_silica_eV": -1.73, "slab_gap_eV": 4.009, "highest_filled_state_shares": {"O": 0.96, "Si": 0.03, "Hf": 0.0, "P": 0.0, "Nd": 0.01}, "lowest_empty_state_shares": {"O": 0.4, "Si": 0.0, "Hf": 0.6, "P": 0.0, "Nd": 0.0}, "threshold_shift_V": 0.313, "largest_force_left_eV_per_angstrom": 0.086, "dopants": {"Nd": {"effective_coordination_number": 5.13, "oxygen_bond_angstrom": 2.366, "share_of_its_oxygens_on_Si": 0.45, "share_of_its_oxygens_on_Hf": 0.35}, "P": {"effective_coordination_number": 3.94, "oxygen_bond_angstrom": 1.539, "share_of_its_oxygens_on_Si": 0.19, "share_of_its_oxygens_on_Hf": 0.5}}, "Si_O_Si_bridges": 42, "oxygens_on_one_Si": 12, "O_O_bonds": 0}, "structure_from_the_learned_potentials": {"cell_angstrom": [10.5, 10.5, 30.0], "elements": "O O O O O O Si O O O O O Si Si O O Si O O Si O O Si Si O O O Si O Si Si O O O O O Si O O O Si O O Si Si Si O Si Si Si Si Si O O Si Si O O O O O Si O O Si O O O O O O O Hf O Hf Hf O Hf Hf Hf O Hf O O O O O O O Hf Hf O Hf Hf O O O O Hf O O O Hf O O O O Hf O O O O O Hf O O O Hf Hf Hf O Hf O O O Hf Hf O O O O O O O O O O Hf Hf O O O Hf O O O O P O Nd Nd O Nd O P P O O O O Nd O P O O O O O", "tags": "110111010000111101000011111101010110011010100010111110011111100110000001211121212222122121212111212211212112111221112111122221221122122221211122111111111111111111111111", "positions_angstrom": [[9.094, 1.705, 11.513], [2.233, 10.017, 10.063], [5.738, 10.232, 6.329], [3.315, 4.381, 19.0], [3.393, 5.09, 13.369], [4.359, 0.942, 10.718], [6.43, 6.566, 7.558], [1.654, 3.876, 16.575], [1.25, 0.537, 7.442], [0.655, 1.933, 5.322], [3.642, 8.702, 6.767], [6.142, 5.999, 9.079], [7.72, 4.918, 12.844], [5.009, 6.647, 10.095], [10.073, 1.267, 9.086], [4.731, 7.941, 13.706], [0.728, 7.141, 7.958], [2.277, 1.975, 9.425], [9.621, 7.134, 5.412], [8.644, 1.46, 8.297], [10.139, 5.967, 7.716], [3.02, 0.403, 5.649], [4.625, 4.606, 12.358], [9.816, 0.857, 12.687], [6.06, 5.0, 12.997], [7.879, 2.506, 9.28], [2.987, 7.224, 11.54], [1.849, 5.619, 13.469], [0.461, 9.756, 5.217], [4.114, 8.212, 12.259], [0.999, 1.764, 8.479], [4.537, 5.3, 10.894], [2.16, 6.698, 7.306], [1.001, 7.088, 9.578], [6.564, 2.052, 11.463], [4.944, 6.432, 6.843], [1.363, 0.512, 5.826], [8.054, 4.194, 11.392], [8.987, 10.071, 13.214], [7.773, 0.113, 8.07], [3.281, 0.69, 9.584], [8.379, 9.39, 5.9], [8.16, 3.841, 13.979], [7.14, 9.61, 6.957], [4.124, 10.233, 6.707], [3.674, 7.267, 7.478], [4.32, 3.034, 12.269], [10.28, 2.947, 6.307], [1.438, 7.094, 11.115], [0.636, 7.107, 17.048], [1.764, 9.818, 11.613], [7.93, 2.648, 10.904], [1.872, 6.948, 14.338], [0.056, 8.493, 7.363], [9.87, 8.713, 5.91], [5.106, 1.644, 11.975], [1.01, 5.816, 12.054], [0.845, 0.482, 12.206], [8.475, 6.3, 13.073], [8.339, 7.468, 17.704], [10.037, 1.922, 13.89], [9.252, 5.818, 6.36], [8.962, 2.128, 6.845], [5.326, 7.87, 11.164], [8.877, 2.646, 14.762], [9.746, 4.379, 5.716], [3.961, 7.389, 9.073], [6.796, 8.162, 7.621], [7.65, 5.815, 6.765], [4.055, 0.388, 8.2], [0.745, 3.134, 7.622], [0.787, 8.477, 11.735], [5.131, 6.672, 23.253], [6.827, 6.502, 19.486], [5.242, 0.398, 19.471], [8.76, 5.846, 18.98], [5.13, 2.788, 24.726], [6.915, 8.173, 20.67], [3.38, 4.084, 24.356], [1.47, 0.554, 19.386], [1.631, 2.789, 24.729], [6.882, 9.335, 24.354], [10.381, 0.305, 22.968], [6.88, 2.834, 22.772], [8.102, 8.391, 15.357], [5.133, 8.04, 24.724], [5.13, 10.48, 24.778], [10.316, 1.746, 19.121], [3.379, 2.833, 22.772], [1.717, 5.68, 19.383], [3.381, 9.335, 24.354], [2.106, 6.504, 17.302], [6.878, 4.084, 24.356], [10.254, 3.155, 20.571], [5.158, 1.66, 21.105], [8.396, 4.239, 20.346], [3.381, 0.306, 22.965], [7.859, 1.6, 15.356], [8.629, 6.67, 23.254], [10.384, 8.085, 22.768], [1.542, 6.947, 21.039], [8.611, 1.762, 21.104], [10.381, 9.332, 24.355], [1.575, 1.712, 21.084], [3.382, 5.557, 22.967], [6.155, 8.555, 16.735], [5.081, 4.225, 21.003], [1.63, 6.67, 23.252], [10.438, 9.746, 19.058], [0.139, 7.091, 18.715], [5.347, 5.651, 17.316], [8.631, 8.039, 24.725], [8.63, 10.481, 24.783], [6.86, 2.966, 20.633], [3.472, 6.934, 19.324], [6.769, 9.555, 19.249], [10.382, 2.832, 22.774], [8.58, 0.223, 19.222], [10.424, 8.372, 20.586], [3.324, 3.103, 20.737], [2.176, 0.677, 17.282], [5.132, 1.421, 23.254], [3.382, 8.084, 22.77], [1.63, 5.23, 24.78], [5.13, 5.23, 24.781], [5.019, 5.655, 19.568], [1.631, 1.42, 23.256], [8.632, 2.79, 24.729], [8.864, 6.943, 20.864], [1.618, 4.224, 20.882], [8.627, 5.23, 24.782], [6.879, 5.556, 22.967], [10.461, 4.624, 19.06], [6.884, 8.085, 22.769], [1.63, 8.039, 24.723], [6.883, 0.308, 22.966], [1.632, 10.48, 24.782], [3.387, 8.344, 20.722], [10.38, 4.084, 24.358], [1.723, 9.526, 20.778], [5.116, 6.989, 21.197], [5.008, 9.486, 20.901], [8.633, 1.422, 23.257], [10.378, 5.557, 22.968], [3.43, 9.637, 18.735], [8.665, 9.452, 20.829], [10.378, 5.735, 16.311], [6.34, 4.426, 17.311], [3.364, 9.253, 16.149], [3.644, 2.895, 17.155], [4.039, 7.125, 15.685], [0.882, 4.527, 14.307], [9.879, 7.9, 13.977], [4.704, 0.603, 17.251], [0.463, 4.378, 15.808], [7.692, 8.549, 16.846], [0.278, 8.328, 16.161], [5.982, 3.858, 18.748], [5.251, 0.711, 13.249], [5.83, 3.462, 16.27], [6.738, 10.35, 14.639], [9.817, 3.382, 15.931], [3.405, 10.231, 17.265], [8.238, 9.946, 17.298], [7.805, 4.8, 17.38], [3.164, 9.554, 12.396], [6.928, 1.54, 19.162], [3.408, 1.729, 19.254]]}, "structure_after_r2SCAN": {"cell_angstrom": [10.5, 10.5, 30.0], "elements": "O O O O O O Si O O O O O Si Si O O Si O O Si O O Si Si O O O Si O Si Si O O O O O Si O O O Si O O Si Si Si O Si Si Si Si Si O O Si Si O O O O O Si O O Si O O O O O O O Hf O Hf Hf O Hf Hf Hf O Hf O O O O O O O Hf Hf O Hf Hf O O O O Hf O O O Hf O O O O Hf O O O O O Hf O O O Hf Hf Hf O Hf O O O Hf Hf O O O O O O O O O O Hf Hf O O O Hf O O O O P O Nd Nd O Nd O P P O O O O Nd O P O O O O O", "tags": "110111010000111101000011111101010110011010100010111110011111100110000001211121212222122121212111212211212112111221112111122221221122122221211122111111111111111111111111", "positions_angstrom": [[9.054, 1.71, 11.478], [2.215, 10.008, 10.052], [5.738, 10.232, 6.329], [3.043, 4.316, 18.831], [3.328, 5.107, 13.354], [4.336, 0.942, 10.726], [6.43, 6.566, 7.558], [1.569, 3.973, 16.496], [1.25, 0.537, 7.442], [0.655, 1.933, 5.322], [3.642, 8.702, 6.767], [6.142, 5.999, 9.079], [7.684, 4.935, 12.794], [4.998, 6.634, 10.089], [10.072, 1.266, 9.082], [4.65, 7.882, 13.673], [0.728, 7.141, 7.958], [2.275, 1.969, 9.423], [9.621, 7.134, 5.412], [8.644, 1.46, 8.297], [10.139, 5.967, 7.716], [3.02, 0.403, 5.649], [4.587, 4.615, 12.36], [9.782, 0.869, 12.644], [6.028, 5.014, 12.978], [7.857, 2.502, 9.26], [2.945, 7.222, 11.508], [1.76, 5.592, 13.399], [0.461, 9.756, 5.217], [4.07, 8.199, 12.233], [0.999, 1.764, 8.479], [4.504, 5.293, 10.885], [2.16, 6.698, 7.306], [0.979, 7.121, 9.564], [6.529, 2.059, 11.458], [4.944, 6.432, 6.843], [1.363, 0.512, 5.826], [8.003, 4.203, 11.348], [8.931, 10.082, 13.163], [7.773, 0.113, 8.07], [3.273, 0.682, 9.583], [8.379, 9.39, 5.9], [8.146, 3.873, 13.934], [7.14, 9.61, 6.957], [4.124, 10.233, 6.707], [3.674, 7.267, 7.478], [4.287, 3.037, 12.295], [10.28, 2.947, 6.307], [1.4, 7.089, 11.095], [0.408, 7.121, 16.887], [1.731, 9.805, 11.597], [7.885, 2.658, 10.878], [1.699, 6.929, 14.251], [0.056, 8.493, 7.363], [9.87, 8.713, 5.91], [5.076, 1.648, 11.983], [0.972, 5.772, 11.961], [0.806, 0.475, 12.179], [8.455, 6.31, 12.975], [8.067, 7.389, 17.511], [9.979, 1.91, 13.863], [9.252, 5.818, 6.36], [8.962, 2.128, 6.845], [5.296, 7.864, 11.152], [8.814, 2.653, 14.715], [9.746, 4.379, 5.716], [3.961, 7.389, 9.073], [6.796, 8.162, 7.621], [7.65, 5.815, 6.765], [4.055, 0.388, 8.2], [0.745, 3.134, 7.622], [0.743, 8.467, 11.736], [4.825, 6.638, 23.061], [6.538, 6.439, 19.294], [4.942, 0.334, 19.282], [8.468, 5.778, 18.78], [4.824, 2.754, 24.534], [6.613, 8.115, 20.465], [3.074, 4.05, 24.164], [1.162, 0.501, 19.189], [1.325, 2.754, 24.536], [6.576, 9.301, 24.162], [10.075, 0.271, 22.776], [6.574, 2.8, 22.58], [7.857, 8.246, 15.135], [4.827, 8.006, 24.532], [4.824, 10.446, 24.586], [9.999, 1.684, 18.93], [3.073, 2.799, 22.579], [1.435, 5.623, 19.193], [3.075, 9.3, 24.162], [1.887, 6.571, 17.154], [6.572, 4.05, 24.164], [9.95, 3.094, 20.371], [4.87, 1.604, 20.917], [8.086, 4.179, 20.134], [3.075, 0.272, 22.772], [7.77, 1.641, 15.305], [8.323, 6.636, 23.062], [10.078, 8.05, 22.576], [1.237, 6.902, 20.856], [8.31, 1.732, 20.937], [10.075, 9.298, 24.163], [1.265, 1.666, 20.882], [3.076, 5.523, 22.775], [5.87, 8.382, 16.504], [4.803, 4.167, 20.825], [1.324, 6.636, 23.06], [10.14, 9.682, 18.838], [-0.135, 7.04, 18.538], [5.048, 5.582, 17.133], [8.325, 8.005, 24.533], [8.324, 10.447, 24.591], [6.572, 2.893, 20.44], [3.189, 6.857, 19.188], [6.452, 9.461, 19.015], [10.076, 2.798, 22.582], [8.267, 0.124, 18.943], [10.124, 8.322, 20.384], [3.034, 3.054, 20.545], [1.897, 0.682, 17.087], [4.826, 1.387, 23.061], [3.076, 8.049, 22.577], [1.324, 5.196, 24.587], [4.824, 5.196, 24.589], [4.737, 5.588, 19.392], [1.324, 1.386, 23.064], [8.326, 2.755, 24.537], [8.561, 6.893, 20.678], [1.327, 4.177, 20.693], [8.321, 5.196, 24.59], [6.573, 5.522, 22.774], [10.168, 4.567, 18.879], [6.578, 8.051, 22.576], [1.324, 8.004, 24.531], [6.577, 0.274, 22.774], [1.326, 10.445, 24.589], [3.076, 8.298, 20.534], [10.074, 4.05, 24.166], [1.408, 9.482, 20.589], [4.83, 6.94, 21.012], [4.702, 9.432, 20.704], [8.327, 1.387, 23.065], [10.072, 5.522, 22.776], [3.076, 9.584, 18.548], [8.352, 9.403, 20.586], [10.205, 5.734, 16.14], [6.036, 4.355, 17.113], [3.025, 9.201, 15.982], [3.434, 2.802, 17.038], [3.853, 7.129, 15.605], [0.786, 4.484, 14.204], [9.783, 7.917, 13.86], [4.409, 0.525, 17.092], [0.361, 4.386, 15.704], [7.398, 8.405, 16.6], [0.008, 8.35, 16.029], [5.666, 3.76, 18.539], [5.216, 0.706, 13.249], [5.517, 3.398, 16.072], [6.823, 10.351, 14.494], [9.759, 3.352, 15.896], [3.087, 10.188, 17.08], [7.892, 9.843, 17.02], [7.501, 4.723, 17.186], [3.125, 9.546, 12.384], [6.639, 1.453, 18.975], [3.128, 1.662, 19.09]]}, "notes_on_the_results": {"known_limit": "Where our DFT code holds a lanthanide's 4f shell in the core, it uses pslibrary's PAW files with an added f projector. That projector was set by agreement with VASP, so a repeat in VASP isn't wholly independent. "}, "run_times": ["melt and quench of 2 cells with the learned potential PET-MAD, 64 runs (168 atoms): 2,090 to 5,038 s each on 4 vCPUs (AMD EPYC, Intel Xeon).", "r²SCAN relaxation in our DFT code, 128 runs (168 atoms): 156 to 801 s each on 16 vCPUs (AMD EPYC, Intel Xeon).", "HSE06 single point in our DFT code, 4 runs (168 atoms): 459 to 855 s each on 16 vCPUs (AMD EPYC, Intel Xeon)."]}